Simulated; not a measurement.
{"property": "core-level binding energies and their shifts (XPS)", "surface": "amorphous SiO₂ with 4.1 OH per nm²", "species": "InMe3 (trimethylindium), adsorbed whole. Its In is bonded to 1 O of the surface.", "structure_from": "r²SCAN+rVV10 in our DFT code relaxed it, after a search with a learned potential. It's the lowest structure found in which the adsorbate stays whole, and its reactions, which may lead lower, weren't searched for. In that functional it lies at -0.85 eV from the clean slab and the free adsorbate.", "series": ["Core levels after adsorption of the compounds MMe3 on amorphous SiO₂ with 4.1 OH per nm², changing the central atom M", "Core levels after adsorption of InMe3 on hydroxylated amorphous oxides, changing the oxide", "Core levels after adsorption of InMe3 on hydroxylated SiO₂, changing its form and face", "Core levels after adsorption of InMe3 on the metals, nitrides and oxides that meet in selective deposition, changing the surface", "Core levels after adsorption of InMe3 on amorphous SiO₂, changing how the surface is ended"], "slab": "The slab was cut from a glass that the learned potential PET-MAD-S 1.6 quenched from the melt, and that r²SCAN+rVV10 relaxed to zero stress. Its lower part is held, and the cut bonds there are capped with H or OH. That potential chose which silanols to condense, and annealed the top, and r²SCAN+rVV10 then chose among several forms. Here its cell has 60 O, 29 Si, 21 H, In and 3 C in all, on 1.45 nm², which makes 0.69 of the added species per nm². This is one patch of 1.5 nm² of one glass, whose sites differ from each other and from other patches'. It has strained small rings, and hollows about 5 Å deep. The clean face is metastable, as a rearranged form of a slab of 101 atoms lies about 1.6 eV lower in r²SCAN+rVV10.", "definition": "A binding energy is the energy that takes one electron out of that atom's core shell, with the other electrons relaxed and the nuclei held, as in the main line of an X-ray photoelectron spectrum (XPS). It counts from the clean face's vacuum level, with the substrate's own lines held where they are on the clean face, as spectra are aligned in practice. A measured spectrum counts from the sample's Fermi level, and so lies several eV lower, so it's the distances between the lines here, the substrate's included, that compare with one. A shift is this line less the other, so that a positive one is a higher binding energy. Its initial-state part is the change in the depth of the shell's Kohn–Sham level without a hole, and its final-state part is the rest, which is negative where the hole is better screened. Satellites, multiplets and vibrations are left out.", "method": "Plane-wave PAW DFT in VASP 6.6.1, in r²SCAN, HSE06 and PBEsol, all on that one structure, with a cutoff of 450 eV, real-space projectors, Gaussian smearing of 0.05 eV, the Γ point, and the Coulomb kernel cut off across the vacuum. The PAW files are O, Si_GW, H, In_d and C. Each energy is the difference of two self-consistent total energies, with and without the hole (ΔSCF). The hole is spherical and has no spin, and the rest of the core is frozen. The runs have no spin. The electron leaves the slab. Our own classical correction turns the thin slab, with a hole in every cell, into a thick solid with one hole. It treats the hole as a charge in a layered dielectric (after Komsa and Pasquarello, Phys. Rev. Lett. 110, 095505, 2013), whose permittivity is the slab's own answer to a field in r²SCAN. With a hole the bands' fillings are held, with few or no empty bands, so VASP's warnings of too few bands and of their order are expected. The energy is minimised until a step gains under 3 meV, or for at most 16 steps (twice, if those still gain over 30), in PBEsol from the ground state's orbitals, and then in each other functional from the last one's. That aims at the state which grows out of the ground state, though where the hole pulls an empty level down, electrons can drift into it. Charges are Bader's, from critic2, and count the hole's own. They're only a rough guide to a shift, since a hole makes its atom's basin swell, and the border between two atoms of one element moves easily. So a species' gain of Bader electrons overstates what the hole draws from the slab, most of all where its atom is bonded to the surface. A bond here is a distance within about 0.4 Å of the sum of two covalent radii.", "scale": "The calculation gives only differences, so each functional is made to match one measured line of each element, which no shift depends on: In 3d5/2 at 443.9 eV from the Fermi level in indium (as given by the X-Ray Data Booklet), with HSE06 made to match r²SCAN on InMe3 gas instead; C 1s at 290.84 eV in CH4 gas (as given by Wang and Chong, 2025); O 1s at 539.9 eV in H2O gas (as given by Ozaki et al., 2016); Si 2p3/2 at 107.1 eV in SiH4 gas (our estimate from the 107.3 eV that Ozaki et al., 2016 give for Si 2p, which we take for the doublet's centre). ", "known_errors": "Our lab check was on OH, water and small molecules on oxides, half of them on TiO₂. r²SCAN missed 14 measured shifts between two lines of one element in one sample by 0.30 eV on average, or 11% of their mean size (HSE06 by 0.31 eV and PBEsol by 0.29 eV), and by 1.1 at most, and had the right sign in 14 of the 14 of 0.2 eV or more. It missed 4 distances between lines of unlike elements by 0.34 eV on average, or 0.16% (HSE06 by 0.26 eV and PBEsol by 0.53 eV), and by 0.5 at most. That met our own marks. It had no case like this one, with such a species on this sort of substrate, so these values' errors may be larger. The scale of In is set in a metallic crystal, and carries over to other materials less well. On such scales r²SCAN's binding energies of gases were off from measurements by -0.1 to +0.1 eV for Sn, -1.2 to -0.3 eV for Ti, -1.1 to -0.3 eV for Cr, +0.3 to +0.4 eV for Fe and +0.2 to +0.9 eV for Co (at most 0.3%), and no other element was tested. A distance between such a line and another element's has that error too, and shifts between like compounds should be surer. On the molecules by which we chose the PAW files, r²SCAN's shifts differed on average from those of all-electron PySCF, whose whole core relaxes, by 0.04 eV for In (2%; 3 molecules; 0.08 eV in the final-state part alone), 0.05 eV for C (1%; 10 molecules; 0.03 eV in the final-state part alone), 0.03 eV for O (2%; 8 molecules; 0.05 eV in the final-state part alone) and 0.18 eV for Si (7%; 6 molecules; 0.11 eV in the final-state part alone). In tests on a few insulators and semiconductors, a line moved by 0.03 eV on average and 0.16 at most with the holes twice as far apart, at the same coverage (21 holes, in PBEsol); by 0.03 eV on average and 0.10 at most with a thicker slab (9 holes, in PBEsol); by 0.01 eV on average and 0.08 at most with a finer k-mesh (15 holes, in PBEsol); by 0.03 eV on average and 0.13 at most with a cutoff of 600 eV and exact projectors (9 holes, in r²SCAN). Between our thin slabs of one compound, the distance of the substrate's own lines from each other varies by up to about 0.4 eV (0.7 in SrTiO₃). No shift of a surface species from a free molecule was checked against measurements, and such a one also has the error of the face's vacuum level. The lines are for this coverage, and include the field of the species in the other cells. In three PBEsol tests outside metals, a quarter of the coverage moved a line by 0.14 to 0.37 eV, or 14 to 27% of the species' change to the vacuum level. A line also depends on its structure: bonds 0.02 Å shorter moved one molecule's Hf 4f by 0.22 eV.", "substrate": {"about": "Its own lines are of a hole on one atom near the clean slab's middle, which is only 5 Å under its outermost atoms, moved by their initial-state shifts to the mean of that element's atoms there.", "binding_energy_eV": {"Si 2p3/2": {"r²SCAN": 108.86, "HSE06": 108.91, "PBEsol": 108.59}, "O 1s": {"r²SCAN": 538.2, "HSE06": 538.17, "PBEsol": 538.16}}, "standard_deviation_of_those_atoms'_levels_in_r²SCAN_eV": {"Si": 0.18, "O": 0.16}, "electronic_permittivity_in_the_slab's_middle_in_r²SCAN": 2.3, "change_of_the_vacuum_level_from_the_clean_face's_in_r²SCAN_eV": -0.17}, "lines": [{"line": "In 3d5/2", "atom": "In1", "which_is": "In in InMe3, bonded to 3 C, and to O of the surface", "atoms_like_it_with_itself": 1, "bond_lengths_ang": {"C": [2.16, 2.18, 2.18], "surface O": [2.48]}, "height_over_the_clean_face's_outermost_heavy_atom_ang": 1.2, "binding_energy_eV": {"r²SCAN": 449.68, "HSE06": 449.68, "PBEsol": 449.65}, "shifts": [{"from": "free InMe3's In bonded to 3 C", "eV": {"r²SCAN": -0.81, "HSE06": -0.81, "PBEsol": -0.86}, "initial-state_part_in_r²SCAN_eV": -0.08, "final-state_part_in_r²SCAN_eV": -0.73}], "in_r²SCAN": {"bader_charge_without_and_with_the_hole_e": [1.27, 1.64], "species'_gain_of_bader_electrons_with_the_hole": 0.1, "correction_for_the_hole's_images_already_included_eV": 2.48}}, {"line": "C 1s", "atom": "C2", "which_is": "C in InMe3, bonded to 3 H and In", "atoms_like_it_with_itself": 1, "bond_lengths_ang": {"H": [1.09, 1.09, 1.09], "In": [2.16]}, "height_over_the_clean_face's_outermost_heavy_atom_ang": 1.8, "binding_energy_eV": {"r²SCAN": 288.65, "HSE06": 288.68, "PBEsol": 288.74}, "shifts": [{"from": "free InMe3's C bonded to 3 H and In", "eV": {"r²SCAN": -0.7, "HSE06": -0.71, "PBEsol": -0.74}, "initial-state_part_in_r²SCAN_eV": -0.08, "final-state_part_in_r²SCAN_eV": -0.62}], "in_r²SCAN": {"bader_charge_without_and_with_the_hole_e": [-0.4, -1.24], "species'_gain_of_bader_electrons_with_the_hole": 0.07, "correction_for_the_hole's_images_already_included_eV": 2.53}}, {"line": "C 1s", "atom": "C3", "which_is": "C in InMe3, bonded to 3 H and In", "atoms_like_it_with_itself": 2, "bond_lengths_ang": {"H": [1.09, 1.09, 1.09], "In": [2.18]}, "height_over_the_clean_face's_outermost_heavy_atom_ang": 1.3, "binding_energy_eV": {"r²SCAN": 289.01, "HSE06": 289.04, "PBEsol": 289.08}, "shifts": [{"from": "free InMe3's C bonded to 3 H and In", "eV": {"r²SCAN": -0.34, "HSE06": -0.34, "PBEsol": -0.39}, "initial-state_part_in_r²SCAN_eV": 0.34, "final-state_part_in_r²SCAN_eV": -0.68}], "in_r²SCAN": {"bader_charge_without_and_with_the_hole_e": [-0.39, -1.23], "species'_gain_of_bader_electrons_with_the_hole": 0.08, "correction_for_the_hole's_images_already_included_eV": 2.48}}, {"line": "O 1s", "atom": "O4", "which_is": "surface O bonded to H and Si, and to In of the species", "atoms_like_it_with_itself": 1, "bond_lengths_ang": {"H": [0.97], "Si": [1.64], "species In": [2.48]}, "hydrogen_bonds": ["donated to O, 2.28 Å from the H"], "height_over_the_clean_face's_outermost_heavy_atom_ang": -1.3, "binding_energy_eV": {"r²SCAN": 538.8, "HSE06": 538.79, "PBEsol": 538.69}, "shifts": [{"from": "the substrate's own line", "eV": {"r²SCAN": 0.6, "HSE06": 0.62, "PBEsol": 0.53}, "initial-state_part_in_r²SCAN_eV": 0.48, "final-state_part_in_r²SCAN_eV": 0.12}], "in_r²SCAN": {"bader_charge_without_and_with_the_hole_e": [-1.45, null], "correction_for_the_hole's_images_already_included_eV": 2.26}}], "agreement_of_the_functionals": {"shifts_whose_sign_they_agree_on": 4, "shifts_whose_sign_they_disagree_on": 0, "their_mean_span": "0.05 eV, or 9% of the shifts' mean size"}, "clean_face's_top_atoms'_binding_energies_in_r²SCAN_eV": ["O bonded to H and Si, 0.0 Å deep: 537.80", "O bonded to H and Si, 0.4 Å deep: 538.92", "O bonded to 2 Si, 2.8 Å deep: 538.15"], "structure": {"about": "In Å, with z along the outward normal. The atoms with lines are numbered, and the rest of the species and the slab's nearest atoms follow.", "cell_ang": [[12.048, 0.0, 0.0], [-0.184, 12.041, 0.0], [0.0, 0.0, 24.0]], "atoms": ["In1 0.00 0.00 0.00", "C2 -1.50 1.42 0.64", "C3 2.12 0.50 0.09", "O4 -0.29 0.24 -2.45", "H -1.19 2.45 0.43", "H -1.63 1.32 1.72", "H -2.46 1.23 0.17", "C -0.44 -2.13 -0.20", "H -1.10 -2.52 0.57", "H 0.51 -2.66 -0.18", "H -0.93 -2.22 -1.17", "H 2.61 0.27 -0.86", "H 2.23 1.55 0.35", "H 2.62 -0.10 0.86", "H 0.52 0.20 -2.98", "Si -1.52 1.18 -3.00", "H -0.27 -3.94 -1.26", "H 3.55 2.20 -0.89", "O -2.88 0.54 -2.43", "O -0.01 -4.72 -1.79", "O -1.42 2.68 -2.47", "O -1.58 1.14 -4.65", "O 3.64 2.81 -1.63", "O 2.90 1.04 -3.49", "O -0.31 4.67 -1.20", "O 1.12 2.85 -2.56", "O 2.25 -3.44 -2.46", "O 0.72 0.15 -5.26", "Si 2.67 2.57 -2.90", "Si -0.23 3.78 -2.52", "Si -0.33 1.30 -5.67", "Si 1.18 -4.61 -2.88", "O -1.02 -2.26 -4.84", "O 4.70 -2.39 -1.96"]}, "run_times": ["the ground state of a slab in VASP, in PBEsol and then r²SCAN and then HSE06, with its answer to a field (114 atoms): 681 s on 16 vCPUs (Intel Xeon).", "a core hole of a slab in VASP, in PBEsol and then r²SCAN and then HSE06, 4 runs (114 atoms): 445 to 716 s each on 16 vCPUs (AMD EPYC)."]}